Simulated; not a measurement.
{"title": "Selective deposition: binding and first reactions of Hf(MeCp)₂Me(OMe) [methoxo(methyl)bis(methylcyclopentadienyl)hafnium] on bare Ru(0001)", "notation": "A star marks what is bound to the surface. MeCp is methylcyclopentadienyl, Me is methyl and OMe is methoxo.", "series": [{"series": "Selective deposition: Hf(MeCp)₂Me(OMe) [methoxo(methyl)bis(methylcyclopentadienyl)hafnium] on each surface", "what_changes": "the surface"}, {"series": "Selective deposition: each precursor on bare Ru(0001)", "what_changes": "the precursor"}], "method": {"slab": "The slab was cut from the bulk crystal, with 4 atomic layers. The lowest 2 are held at the bulk's places. For this record DFT relaxed all but the 32 held atoms of the slab's 64 (Ru₆₄), in a periodic cell of 10.79 by 10.79 Å at 120° (1.01 nm²) that is 30 Å high.", "dft": "Plane-wave PAW DFT, with a cutoff of 540 eV (around which the plane waves fade out), a 3×3 mesh of k-points shifted from Γ by 0.5 and 0.5 of a step, Gaussian smearing of 0.2 eV and a dipole correction. Each gas is one molecule in a box, at the same cutoff. Structures were converged on r²SCAN+rVV10's own forces, to 0.03 eV/Å unless a doubt says otherwise, by our optimiser, in which a learned potential only chooses the next point. Each energy is then a single point with a search for lower electronic states, magnetic ones included. The values in optB88-vdW, rev-vdW-DF2 and RPBE are such single points on r²SCAN+rVV10's structures, and not those methods' own minima or saddles. RPBE has no dispersion term, so can put a state that dispersion binds, as it does a large adsorbed molecule, far too high.", "search_for_poses": "Poses of the whole molecule were proposed by the learned potential PET-MAD-S 1.6.0 and another learned potential, from 240 starts and by brief heating. DFT relaxed 7 of the lowest. The bound state is the lowest that stayed whole, of those and of the reactions' own starts, and a lower one may exist.", "search_for_reactions": "The sorts of reaction were chosen by rule, from the molecule's groups and the face's sites. Each was searched with the potential PET-MAD (PET-MAD-S 1.6, learned from r²SCAN without spin), with D3(BJ) added, from many docked starts at a few sites of each kind and from the lowest poses, by climbing from half-made bonds and by driving them. DFT followed the likeliest paths of the likeliest sorts, going by their tops and by how firmly their products are held. A product is its own path's, and a lower one may lie at another site. A saddle has a negative curvature in DFT, and was followed down on both sides. No barrier was searched for between the gas, the bound state and a path's own start. A lower path, or another reaction altogether, may exist.", "warnings": "The optimiser's points go through the program's interface for dynamics, which can warn of a trajectory's energy whenever the search jumps to an unrelated structure. A real change of electronic state at a given structure shows against its single point, and is then listed as a doubt.", "states": "All of these are r²SCAN+rVV10's, unless a key names another method. An atom's number is its place in the cell, and a bonded neighbour is any atom within about 1.3 times the sum of the covalent radii, which at a saddle can be a mere contact. Energies count from the surface before the step, with any arriving gas far away. An imaginary wavenumber is from DFT's curvature along a direction that the optimiser's model gave, so its size is a lower limit. Where a molecule has no bound empty level, its LUMO is a state of its box. A d band's centre is taken from 10 eV below the Fermi level to 5 eV above. The dipole is the whole cell's, and is positive where its positive end is on top. Lists of vibrations hold the other atoms still, and so can give a smaller imaginary one. Positions are those of the molecule and the atoms that hold it, with the vacuum along +z."}, "known_errors": ["This method's transition states missed our check against measurements: r²SCAN+rVV10 put 18 of 19, mostly of small molecules on silicon and metals, lower against the gas than experiments do, and was off by 0.38 eV on average (76% of their mean size, or 3.7 decades in a rate at 250 °C), and rev-vdW-DF2 by 0.30 eV (59%). A second check judged r²SCAN+rVV10's mean errors by pass marks that we fixed beforehand. Its measurements are mostly of small molecules, and its desorptions mostly of weakly bound ones, near 200 K. The 55 free-energy barriers to desorption from metals were 22% off, mostly too high, which passes, but is no better than guessing one value for all (rev-vdW-DF2 was 30% off, mostly too low, and misses). Without Au and Ag r²SCAN+rVV10's error is 32%, which would miss. The 31 on bare oxides and graphite were 18% off, which passes (rev-vdW-DF2 was 29% off, and misses). The 20 prefactors of desorption were 1.5 decades off, mostly too high, which only just passes, but is no better than guessing one value for all. The 16 free-energy barriers to a first reaction on metals were 26% off, mostly too low, which misses (rev-vdW-DF2 was 26% off, mostly too low, and misses). The 14 free-energy barriers to a layer's decomposition on metals were 51% off, mostly too high, which misses, and is no better than guessing one value for all (rev-vdW-DF2 was 50% off, and misses). The worst was four times too high, in a perfect layer that left its fragments no free site, and 3 more layers gave no value. The 10 chances that a precursor reacts at a collision were 4.2 decades off, too high in 8, which misses, and is no better than guessing one value for all (rev-vdW-DF2 was 4.0 decades off, too high in 8, and misses). About half of those references are our estimates from the dose that saturates a face, whereas the calculation is for its best site. The 12 chances that H₂ or CH₄ reacts at a collision with a metal were 1.6 decades off, too high in 12, which passes (rev-vdW-DF2 was 1.0 decades off, too high in 10, and passes). The 43 full layers' densities were 27% off, which misses. On metals the outcome was right for 42 of 43 molecules that react on heating, and 18 of 27 that leave whole, which misses. Another 5 of its slowest cases hadn't ended. No rate was checked for a precursor of Mo, Ru or Hf, on a native oxide, or for any precursor on a layer.", "In r²SCAN+rVV10, 39 bound states moved by 0.02 eV on average (1% of the binding), and by 0.2 eV at most. The tops of 34 fastest reactions moved by 0.11 eV (11% of the barrier): four were lower by 0.1 to 0.5 eV, and three were higher, the worst by 0.8 and 1.2 eV. Once a slower reaction's top fell by 0.5 eV, which made it the fastest. Both searches share their potentials and their rules for sites, so they can miss the same path.", "Outside the rates, energies are electronic ones, extrapolated to no smearing, with no zero-point, thermal or entropy terms and no spin–orbit coupling. They hold for this slab and coverage, and the slab's size wasn't varied for this case.", "The face is one ideal slab, without steps, defects or impurities other than any that its description names, and it carries one such molecule in each cell.", "These are calculated steps on ideal slabs, and no forecast of whether or where a film grows, even where the methods agree. A rule that we built on such steps called 22 of 50 published cases of selective deposition rightly (44%), where always saying “no selectivity” gets 25."], "doubts": ["Some of these results are doubtful; see the notes after them."], "binding": {"value": {"quantity": "adsorption energy, which is negative where it binds. With its sign turned it's the barrier to desorption, if none lies in the way of adsorption", "eV": {"r²SCAN+rVV10": -2.46, "optB88-vdW": -1.74, "rev-vdW-DF2": -1.85, "RPBE": 1.36}, "agreement": "The slab's 3 methods with dispersion agree on the sign, and span 0.72 eV, or 29% of r²SCAN+rVV10's value. RPBE, without dispersion, has the opposite sign to r²SCAN+rVV10."}, "relaxed_poses_above_the_lowest_in_r²SCAN+rVV10_eV": "0.00 (it reacted), 0.39, 0.42, 0.53, 0.65, 0.73, 0.83. These are the relaxations' own energies, before any search for a lower magnetic state.", "held_by": "2 bonds between its Hf and the face's Ru, 4 bonds between its C and the face's Ru, 1 bond between its H and the face's Ru and 1 bond between its O and the face's Ru", "shortest_distances_Å": {"its Hf to the face's Ru": 2.86, "its C to the face's Ru": 2.14, "its H to the face's Ru": 1.84}, "its_most_stretched_bond": "Hf–C, by 27%", "states": {"the surface alone": {"bonded_neighbours_Å": {"Ru63": "9 Ru at 2.57 to 2.70"}, "bader_charges_e": {"Ru63": -0.06}, "work_function_eV": 5.15, "d_band_centres_from_the_fermi_level_eV": {"Ru63": -1.65}, "dipole_e_Å": 0.02}, "the free molecule": {"bonded_neighbours_Å": {"Hf65": "O97 1.93, 11 C at 2.26 to 2.56", "C92": "H94 1.09, H95 1.09, H93 1.10, Hf65 2.26"}, "bader_charges_e": {"Hf65": 2.27, "C92": -0.44}, "homo_lumo_gap_eV": {"r²SCAN+rVV10": 4.4}}, "the bound molecule": {"bonded_neighbours_Å": {"Ru63": "C92 2.14, 9 Ru at 2.65 to 2.80, Hf65 2.86", "Hf65": "O97 2.02, 10 C at 2.50 to 2.68, Ru63 2.86, Ru52 3.04", "C92": "H95 1.11, H93 1.14, H94 1.18, Ru63 2.14, Ru58 2.27, Ru59 2.41"}, "bader_charges_e": {"Ru63": -0.12, "Hf65": 2.13, "C92": -0.39, "sum over the atoms from the gas": -0.1}, "work_function_eV": 3.03, "dipole_e_Å": 1.18}}, "vibrations": {"method": "r²SCAN+rVV10, harmonic, with imaginary wavenumbers written as negative", "moving_atoms": "C14H20HfO", "zero_point_energy_less_the_reactants_eV": -0.11, "wavenumbers_per_cm": [3228, 3216, 3204, 3199, 3166, 3117, 3114, 3099, 3090, 3062, 3036, 3033, 3007, 2978, 2943, 2882, 2739, 2476, 2443, 2093, 1604, 1517, 1509, 1500, 1485, 1482, 1464, 1458, 1452, 1443, 1437, 1426, 1417, 1409, 1407, 1400, 1381, 1373, 1351, 1267, 1255, 1245, 1205, 1160, 1134, 1134, 1098, 1087, 1078, 1072, 1067, 1054, 1047, 1041, 1022, 985, 971, 945, 941, 910, 902, 881, 875, 867, 849, 836, 822, 812, 808, 789, 732, 648, 639, 622, 612, 609, 600, 467, 459, 444, 351, 345, 341, 332, 325, 320, 296, 272, 261, 250, 249, 235, 228, 210, 194, 184, 175, 153, 143, 140, 113, 99, 89, 79, 71, 46, 41, 36]}, "positions_Å": "Ru51 9.43 5.44 12.38; Ru52 8.10 7.85 12.39; Ru58 5.41 3.11 12.29; Ru59 4.01 5.44 12.30; Ru63 6.66 5.46 12.46; Hf65 7.31 6.56 15.03; C66 8.91 5.87 16.88; C67 9.80 6.05 15.80; C68 10.93 7.00 15.73; C69 9.45 5.09 14.80; C70 8.41 4.26 15.33; C71 8.06 4.76 16.59; H72 8.92 6.45 17.79; H73 10.88 7.64 14.85; H74 11.87 6.45 15.64; H75 10.98 7.64 16.62; H76 10.20 4.74 14.03; H77 7.99 3.39 14.84; H78 7.31 4.34 17.25; C79 4.88 7.44 15.46; C80 5.07 6.49 16.50; C81 4.18 5.33 16.84; C82 6.12 6.97 17.31; C83 6.57 8.21 16.79; C84 5.78 8.51 15.65; H85 4.11 7.40 14.70; H86 3.57 5.59 17.70; H87 4.74 4.43 17.10; H88 3.50 5.09 16.02; H89 6.49 6.49 18.20; H90 7.35 8.82 17.21; H91 5.85 9.38 15.02; C92 5.48 4.59 14.02; H93 4.42 4.99 14.18; H94 5.34 3.42 14.10; H95 5.85 4.67 15.06; C96 8.83 9.39 15.03; O97 8.44 8.15 14.50; H98 8.00 10.11 15.03; H99 9.67 9.81 14.44; H100 9.21 9.27 16.05"}, "reactions": [{"sort": "scission of one of its C–H bonds", "equation": "Hf(MeCp)₂Me(OMe) → C₁₄H₁₉HfO* + H*, by C–H scission", "reacting_bonds": {"where_the_path's_search_began": "at a C bonded to three H and one Hf, with the molecule's H brought to a Ru atom bonded to nine Ru, and its C to a Ru atom bonded to nine Ru", "bonds_to_break": ["C92–H94"], "pairs_that_the_search_drew_together": ["H94–Ru58", "C92–Ru63"]}, "outcome": "One saddle was found on the path.", "doubts": ["Some of these results are doubtful; see the notes after them."], "values": [{"quantity": "barrier, from the bound molecule to the highest saddle", "eV": {"r²SCAN+rVV10": 0.14, "optB88-vdW": 0.16, "rev-vdW-DF2": 0.13, "RPBE": 0.15}, "agreement": "The slab's 3 methods with dispersion span 0.03 eV, or 21% of r²SCAN+rVV10's value."}, {"quantity": "energy of the highest saddle, from the reactants apart", "eV": {"r²SCAN+rVV10": -2.33, "optB88-vdW": -1.58, "rev-vdW-DF2": -1.73, "RPBE": 1.51}, "agreement": "The slab's 3 methods with dispersion agree on the sign, and span 0.75 eV, or 32% of r²SCAN+rVV10's value. RPBE, without dispersion, has the opposite sign to r²SCAN+rVV10."}, {"quantity": "reaction energy with all the products on the surface, from the reactants apart", "eV": {"r²SCAN+rVV10": -3.2, "optB88-vdW": -2.44, "rev-vdW-DF2": -2.58, "RPBE": 0.65}, "agreement": "The slab's 3 methods with dispersion agree on the sign, and span 0.76 eV, or 24% of r²SCAN+rVV10's value. RPBE, without dispersion, has the opposite sign to r²SCAN+rVV10."}], "states": [{"state": "the path's start", "is": "a minimum", "energy_eV": -2.46, "lengths_Å": {"C92–H94": 1.18, "H94–Ru58": 1.84, "C92–Ru63": 2.13}, "bonded_neighbours_Å": {"Ru58": "H94 1.84, C92 2.27, 9 Ru at 2.58 to 2.77", "Ru63": "C92 2.13, 9 Ru at 2.65 to 2.80, Hf65 2.87", "C92": "H95 1.11, H93 1.14, H94 1.18, Ru63 2.13, Ru58 2.27, Ru59 2.41", "H94": "C92 1.18, Ru58 1.84"}, "bader_charges_e": {"Ru58": 0.04, "Ru63": -0.12, "C92": -0.39, "H94": -0.03, "sum over the atoms from the gas": -0.1}, "work_function_eV": 3.03, "dipole_e_Å": 1.18, "other_bonds_since_the_reactants": "Ru51–C69, Ru51–H76, Ru52–Hf65, Ru52–O97, Ru58–C92, Ru59–C92, Ru59–H93 and Ru63–Hf65 formed, and Hf65–C92 parted"}, {"state": "the saddle", "is": "a saddle", "energy_eV": -2.33, "lengths_Å": {"C92–H94": 1.51, "H94–Ru58": 1.66, "C92–Ru63": 2.09}, "imaginary_wavenumber_per_cm": 833, "bonded_neighbours_Å": {"Ru58": "H94 1.66, C92 2.12, 9 Ru at 2.64 to 2.75", "Ru63": "C92 2.09, 9 Ru at 2.65 to 2.80, Hf65 2.84", "C92": "H95 1.10, H93 1.16, Ru63 2.09, Ru58 2.12, Ru59 2.34", "H94": "Ru58 1.66"}, "bader_charges_e": {"Ru58": 0.07, "Ru63": -0.12, "C92": -0.45, "H94": -0.05, "sum over the atoms from the gas": -0.17}, "work_function_eV": 3.06, "dipole_e_Å": 1.16, "other_bonds_since_the_reactants": "Ru51–C69, Ru51–H76, Ru52–Hf65, Ru52–O97, Ru59–C92, Ru59–H93 and Ru63–Hf65 formed, and Hf65–C92 parted"}, {"state": "the path's end", "is": "a minimum", "energy_eV": -3.2, "lengths_Å": {"C92–H94": 2.8, "H94–Ru58": 1.86, "C92–Ru63": 2.06}, "bonded_neighbours_Å": {"Ru58": "H94 1.86, C92 2.12, 9 Ru at 2.61 to 2.78", "Ru63": "C92 2.06, 9 Ru at 2.61 to 2.79, Hf65 2.88", "C92": "H95 1.10, H93 1.15, Ru63 2.06, Ru58 2.12, Ru59 2.32, Hf65 2.65", "H94": "Ru58 1.86, Ru53 1.89, Ru54 1.90"}, "bader_charges_e": {"Ru58": 0.17, "Ru63": -0.08, "C92": -0.63, "H94": -0.29, "sum over the atoms from the gas": -0.52}, "work_function_eV": 3.14, "dipole_e_Å": 1.12, "other_bonds_since_the_reactants": "Ru51–C69, Ru51–H76, Ru52–Hf65, Ru52–O97, Ru53–H94, Ru54–H94, Ru58–C92, Ru59–C92 and 2 more formed"}], "vibrations_at_its_top": {"method": "r²SCAN+rVV10, harmonic, with imaginary wavenumbers written as negative", "moving_atoms": "C14H20HfORu", "zero_point_energy_less_the_reactants_eV": -0.21, "wavenumbers_per_cm": [3227, 3216, 3206, 3198, 3168, 3118, 3104, 3096, 3091, 3062, 3035, 3033, 3007, 2978, 2946, 2933, 2776, 2437, 2290, 1892, 1545, 1516, 1509, 1494, 1481, 1474, 1460, 1451, 1443, 1437, 1427, 1421, 1410, 1408, 1401, 1381, 1374, 1352, 1267, 1255, 1245, 1206, 1159, 1136, 1101, 1087, 1077, 1072, 1068, 1067, 1055, 1046, 1042, 1023, 985, 971, 946, 942, 911, 900, 881, 879, 870, 867, 848, 823, 813, 810, 787, 738, 646, 639, 623, 612, 609, 600, 582, 458, 386, 351, 347, 343, 339, 327, 321, 314, 280, 267, 258, 250, 241, 226, 211, 196, 194, 182, 175, 163, 154, 153, 145, 140, 116, 100, 91, 81, 73, 47, 40, 37, -835]}, "positions_Å": {"the saddle": "Ru51 9.42 5.44 12.38; Ru52 8.09 7.85 12.38; Ru58 5.39 3.12 12.36; Ru59 4.01 5.43 12.30; Ru63 6.67 5.47 12.45; Hf65 7.27 6.52 15.02; C66 8.87 5.82 16.87; C67 9.76 6.02 15.80; C68 10.89 6.99 15.75; C69 9.43 5.08 14.79; C70 8.40 4.23 15.30; C71 8.03 4.70 16.56; H72 8.87 6.38 17.79; H73 10.84 7.63 14.86; H74 11.84 6.45 15.68; H75 10.91 7.63 16.64; H76 10.20 4.74 14.03; H77 7.99 3.36 14.79; H78 7.29 4.26 17.21; C79 4.83 7.34 15.44; C80 5.04 6.38 16.47; C81 4.18 5.19 16.77; C82 6.07 6.88 17.29; C83 6.49 8.13 16.80; C84 5.71 8.43 15.66; H85 4.06 7.30 14.68; H86 3.57 5.40 17.65; H87 4.76 4.29 16.99; H88 3.50 4.96 15.95; H89 6.44 6.39 18.18; H90 7.26 8.75 17.23; H91 5.76 9.32 15.04; C92 5.48 4.57 13.91; H93 4.42 4.99 14.11; H94 5.18 3.10 14.00; H95 5.79 4.45 14.96; C96 8.75 9.37 15.06; O97 8.39 8.12 14.51; H98 7.92 10.08 15.04; H99 9.60 9.79 14.48; H100 9.12 9.24 16.08", "the path's end": "Ru51 9.43 5.43 12.37; Ru52 8.09 7.85 12.38; Ru53 4.06 0.79 12.30; Ru54 2.64 3.11 12.32; Ru58 5.42 3.18 12.38; Ru59 4.03 5.44 12.30; Ru63 6.68 5.47 12.39; Hf65 7.16 6.39 15.07; C66 8.78 5.70 16.89; C67 9.67 5.94 15.83; C68 10.79 6.91 15.80; C69 9.36 5.01 14.80; C70 8.34 4.14 15.29; C71 7.96 4.57 16.57; H72 8.77 6.24 17.83; H73 10.76 7.55 14.91; H74 11.75 6.37 15.73; H75 10.82 7.54 16.69; H76 10.13 4.70 14.04; H77 7.94 3.27 14.77; H78 7.22 4.11 17.20; C79 4.76 7.31 15.50; C80 4.93 6.28 16.47; C81 4.04 5.10 16.69; C82 5.96 6.70 17.33; C83 6.44 7.96 16.90; C84 5.68 8.34 15.77; H85 4.02 7.32 14.71; H86 3.33 5.31 17.50; H87 4.60 4.21 16.99; H88 3.45 4.85 15.81; H89 6.31 6.15 18.19; H90 7.22 8.53 17.37; H91 5.77 9.25 15.19; C92 5.53 4.67 13.89; H93 4.53 5.18 14.14; H94 4.05 2.36 13.34; H95 5.70 4.05 14.79; C96 8.68 9.21 15.14; O97 8.27 8.01 14.51; H98 7.88 9.96 15.11; H99 9.56 9.62 14.61; H100 8.98 9.01 16.17"}, "notes_on_the_results": {"doubts": ["By the path's start, Ru52–Hf65, Ru58–C92, Ru59–C92 and Ru63–Hf65 formed, and Hf65–C92 parted too. The energies include that.", "In the saddle the molecule comes within 2.9 Å of its periodic image, so the values are those of a crowded layer."]}}], "other_sorts_that_were_searched": [{"sort": "scission of its Hf–Me bond", "equation": "Hf(MeCp)₂Me(OMe) → Hf(MeCp)₂(OMe)* + Me*", "outcome": "DFT followed it, but its top, its product or its rate was unsound, so its values are left out. As calculated it wasn't clearly faster than those that are given, though it might be."}, {"sort": "scission of its Hf–OMe bond", "equation": "Hf(MeCp)₂Me(OMe) → Hf(MeCp)₂Me* + OMe*", "outcome": "The potential ranked it behind those above, so DFT didn't follow it."}], "rates": {"about": "Rates are by transition-state theory, from each named method's energies on r²SCAN+rVV10's structures, with a value for each temperature. The spread is the range of the methods' logarithms. rev-vdW-DF2 and optB88-vdW are close kin, so their agreement shows little. Gases are ideal, with their translation, rigid rotation, symmetry number and spin. Calculated vibrations are r²SCAN+rVV10's harmonic ones, of the whole molecule and of the surface's light atoms that it engages. A small imaginary one counts as real, and any under 50 cm⁻¹ is raised to that. Every site is taken to cover 0.2 nm², to match the calculated one, to ignore its neighbours and to trap each molecule that strikes it while it's empty. Desorption follows from that by detailed balance. “At once” marks a constant over kT/h, about 10¹³ s⁻¹, where this theory fails and no spread is given. A reaction's rate is how fast an unreacted site is converted for good, if that were its only reaction. A product can fall back until its by-product leaves, or until a further step uses it up, which is assumed to take a second. Only the time that a site spends unreacted is counted, so a rate can exceed that step's. An H atom that splits off an arriving molecule on a metal is assumed not to return. The rate includes the wait for a molecule, so it can't exceed the collisions, and methods that all reach that limit may still differ on the barrier. Tunnelling, other conformers and a weakly bound molecule's free gliding are left out, so the spread isn't the whole error. These are single steps on an ideal face, and not rates of growth.", "celsius": [150, 250, 350, 450], "gas_pressure_Pa": 10, "log10_collisions_with_a_site_per_second": [4.1, 4.1, 4.0, 4.0], "the_whole_molecule": {"vibrations": "calculated", "entropy_of_adsorption_J_per_mol_K_at_250_C_and_1_bar": -261, "desorption": {"log10_prefactor_per_second_at_250_C": 21.5, "arrhenius_activation_energy_eV_at_250_C": {"r²SCAN+rVV10": 2.54, "rev-vdW-DF2": 1.93, "optB88-vdW": 1.82}, "log10_rate_constant_per_second": {"r²SCAN+rVV10": [-8.8, -3.0, 1.0, 3.8], "rev-vdW-DF2": [-1.5, 2.9, 5.9, 8.0], "optB88-vdW": [-0.1, 4.0, 6.8, 8.8], "spread": [8.7, 7.0, 5.8, 5.0]}}, "log10_share_of_sites_taken_if_it_did_not_react": {"r²SCAN+rVV10": [0.0, 0.0, 0.0, -0.2], "rev-vdW-DF2": [0.0, 0.0, -1.8, -4.0], "optB88-vdW": [0.0, -0.3, -2.8, -4.8], "spread": [0.0, 0.3, 2.8, 4.6]}}, "reactions": [{"equation": "Hf(MeCp)₂Me(OMe) → C₁₄H₁₉HfO* + H*, by C–H scission", "vibrations": "calculated", "over_its_transition_state_from_the_bound_molecule": {"log10_prefactor_per_second_at_250_C": 13.2, "arrhenius_activation_energy_eV_at_250_C": {"r²SCAN+rVV10": 0.07, "rev-vdW-DF2": 0.06, "optB88-vdW": 0.09}, "log10_rate_constant_per_second": {"r²SCAN+rVV10": [12.5, 12.6, 12.7, 12.8], "rev-vdW-DF2": [12.6, 12.7, 12.8, 12.9], "optB88-vdW": [12.1, 12.3, 12.5, 12.6], "spread": [0.5, 0.4, 0.3, 0.3]}}, "log10_reverse_rate_constant_per_second": {"r²SCAN+rVV10": [2.7, 4.7, 6.1, 7.1], "rev-vdW-DF2": [3.0, 5.0, 6.3, 7.2], "optB88-vdW": [2.9, 4.9, 6.2, 7.2], "spread": [0.3, 0.3, 0.2, 0.1]}, "log10_chance_that_a_colliding_molecule_reacts_before_it_leaves": {"r²SCAN+rVV10": [0.0, 0.0, 0.0, 0.0], "rev-vdW-DF2": [0.0, 0.0, 0.0, 0.0], "optB88-vdW": [0.0, 0.0, 0.0, 0.0], "spread": [0.0, 0.0, 0.0, 0.0]}, "log10_rate_per_site_per_second": {"r²SCAN+rVV10": [4.1, 4.1, 4.0, 4.0], "rev-vdW-DF2": [4.1, 4.1, 4.0, 4.0], "optB88-vdW": [4.1, 4.1, 4.0, 4.0], "spread": [0.0, 0.0, 0.0, 0.0]}}]}, "notes_on_the_results": {"doubts": ["The bound molecule comes within 2.8 Å of its periodic image, so its energy includes that contact.", "The bound molecule has a bond far longer than in the gas (Hf–C, by 27%), so it's only loosely called whole."]}, "run_times": ["placing of the adsorbate's starts, by geometry alone: 6 s on 4 vCPUs (AMD EPYC).", "relaxations with a learned potential, and not DFT, 2 runs (100 atoms): 4 to 55 s each on one shared H100.", "anneals by molecular dynamics, and relaxations with a learned potential, and not DFT, 3 runs (100 atoms): 38 to 74 s each on one shared H100.", "search for poses with the learned potential PET-MAD-S 1.6.0 and D3 (100 atoms): 1,691 s on 16 vCPUs (AMD EPYC).", "r²SCAN+rVV10 relaxation, with the learned potential PET-MAD choosing the steps, 9 runs (64 to 100 atoms): 83 to 645 s each on 16 vCPUs (AMD EPYC, Intel Xeon).", "r²SCAN+rVV10 single point, with a search for lower electronic states, 13 runs (64 to 100 atoms): 583 to 1,561 s each on 16 vCPUs (AMD EPYC).", "r²SCAN+rVV10 relaxation of a molecule in the DFT code, with the learned potential PET-MAD choosing the steps (36 atoms): 74 s on 16 vCPUs (AMD EPYC).", "r²SCAN+rVV10 single point of a molecule in the DFT code, with a search for lower electronic states (36 atoms): 57 s on 16 vCPUs (AMD EPYC).", "search for the step's paths with the learned potential PET-MAD and D3(BJ), 3 runs (100 atoms): 1,551 to 2,710 s each on 16 vCPUs (AMD EPYC).", "r²SCAN+rVV10 search for saddles and their ends in the DFT code, with the learned potential PET-MAD choosing the steps, 2 runs (100 atoms): 2,965 to 36,175 s each on 16 vCPUs (AMD EPYC).", "rev-vdW-DF2 single point of a molecule in the DFT code, with a search for lower electronic states (36 atoms): 27 s on 16 vCPUs (AMD EPYC).", "optB88-vdW single point of a molecule in the DFT code, with a search for lower electronic states (36 atoms): 40 s on 16 vCPUs (Intel Xeon).", "RPBE single point of a molecule in the DFT code, with a search for lower electronic states (36 atoms): 17 s on 16 vCPUs (AMD EPYC).", "rev-vdW-DF2 single point, with a search for lower electronic states, 2 runs (64 to 100 atoms): 313 to 595 s each on 16 vCPUs (AMD EPYC).", "optB88-vdW single point, with a search for lower electronic states, 2 runs (64 to 100 atoms): 586 to 643 s each on 16 vCPUs (AMD EPYC, Intel Xeon).", "RPBE single point, with a search for lower electronic states, 2 runs (64 to 100 atoms): 231 to 715 s each on 16 vCPUs (AMD EPYC).", "rev-vdW-DF2 single points on 6 structures in the DFT code, with a search for lower electronic states (100 atoms): 3,613 s on 16 vCPUs (Intel Xeon).", "optB88-vdW single points on 6 structures in the DFT code, with a search for lower electronic states (100 atoms): 3,742 s on 16 vCPUs (AMD EPYC).", "RPBE single points on 6 structures in the DFT code, with a search for lower electronic states (100 atoms): 3,658 s on 16 vCPUs (AMD EPYC).", "rev-vdW-DF2 single points on 3 structures in the DFT code, with a search for lower electronic states (100 atoms): 1,302 s on 16 vCPUs (AMD EPYC).", "optB88-vdW single points on 3 structures in the DFT code, with a search for lower electronic states (100 atoms): 1,128 s on 16 vCPUs (AMD EPYC).", "RPBE single points on 3 structures in the DFT code, with a search for lower electronic states (100 atoms): 1,447 s on 16 vCPUs (AMD EPYC).", "r²SCAN+rVV10 force constants by finite differences in the DFT code, 11 runs (36 to 100 atoms): 301 to 6,612 s each on 16 vCPUs (AMD EPYC).", "r²SCAN+rVV10 single point, with a search for lower electronic states (100 atoms): 809 s on 32 vCPUs (AMD EPYC).", "r²SCAN+rVV10 force constants by finite differences in the DFT code, 3 runs (100 atoms): 2,090 to 2,540 s each on 32 vCPUs (AMD EPYC).", "rev-vdW-DF2 single point, with a search for lower electronic states (100 atoms): 265 s on 32 vCPUs (AMD EPYC).", "optB88-vdW single point, with a search for lower electronic states (100 atoms): 940 s on 32 vCPUs (Intel Xeon).", "RPBE single point, with a search for lower electronic states (100 atoms): 1,168 s on 32 vCPUs (Intel Xeon)."]}